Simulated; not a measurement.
{"formula": "Zr4Sb3", "space_group": "I-43d", "property": "plasma frequency and Fermi velocity", "method": {"name": "r²SCAN", "program": "The DFT code and BoltzTraP2 26.3.1", "known_error": "In our tests on 28 metals, its plasma frequencies missed the measured ones by 13% in the median and were mostly too high, most of all in the magnets Fe and FeSn, at 1.7 and 2.6 times the measured."}, "notes": ["BoltzTraP2 interpolated the bands from 444 irreducible k-points. The sums over the Fermi surface are at 300 K, without spin–orbit coupling. The plasma frequency is Drude's, unscreened. All electrons are taken to have one mean free path λ, which isn't calculated. Correlations that make electrons heavier are left out."], "values": {"plasma_frequency_eV": 2.54, "rms_fermi_velocity_1e5_m_per_s": 2.85, "resistivity_times_mean_free_path_1e-16_ohm_m2": 22.9}, "structure": {"cell": {"a": 8.64}, "sites": [["Zr", "16c", 0.0777, 0.0777, 0.0777], ["Sb", "12a", 0.375, 0, 0.25]], "relaxed_in": "r²SCAN", "starting_structure": "a calculated one, made by putting other elements into a structure from the Materials Project or the Crystallography Open Database and relaxing it with the learned potential PET-OMat"}, "ground_state": {"method": "r²SCAN", "program": "dft", "energy_above_hull_meV_per_atom": 41, "magnetic_order": "none"}, "notes_on_the_results": {"notes": ["On their own k-mesh, these sums have 0.70 states per eV and atom at the Fermi level."]}, "run_times": {"this_property": ["r²SCAN single point with band energies (14 atoms, 6×6×6 k-mesh, bands at 20 k-points): 32 s on 4 vCPUs (Intel Xeon).", "r²SCAN single point with band energies, 8 runs (14 atoms, 6×6×6 k-mesh): from 12 s (bands at 35 k-points) to 48 s (bands at 444 k-points) on 16 vCPUs (AMD EPYC), summing to 4.5 min.", "BoltzTraP2, band interpolation and Boltzmann transport, 5 runs (14 atoms, 9 bands): from 3 s (20 irreducible k-points) to 7 s (444 irreducible k-points) on 4 vCPUs (Intel Xeon), summing to 20 s.", "Together these used 76 vCPU-minutes."]}}